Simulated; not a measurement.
{"material": "amorphous SiO₂/largely crystalline HfO₂ with an oxide layer of 50% Ca and 50% U", "family": "dipole layers between amorphous silica and largely crystalline hafnia", "design": {"dopant": "U", "codopant": "Ca", "share": 50}, "added_cations_1e14_per_cm2": {"Ca": 3.63, "U": 3.63}, "method": "Learned potentials made this structure. NEP89 quenched the two films, and PET-MAD relaxed them, and then, with every mass set to 25 u, melted the middle of the stack at 5000 K, held it at 3200 K for 4.5 ps, cooled it to 1400 K in 9 ps and then to 100 K, and relaxed it. r²SCAN at 500 eV (PAW, Γ point, dipole correction) then relaxed it for up to 12 steps, towards 0.12 eV/Å. Atoms tagged 0 stayed where the potentials put them, and those tagged 2 moved as one body. The undoped stacks' and crystalline oxides' values were calculated beforehand in the DFT code, with the same PAW files. A threshold shift is the vacuum step of a blank, which is the same stack with a layer of HfO₂, less this stack's.", "check_against_measurements": "This method missed its check: for six elements, differences between mean shifts were 0.32 V off, where 0.25 was allowed and predicting no change gives 0.44. That supports a large change's direction, and not its size. The other quantities are unchecked. No measured shift was compared for Ca. No measured shift was compared for U.", "limits": "There is no silicon channel, gate metal or fixed charge, and the layer was put at the interface by hand. The potentials have no explicit long-range electrostatics. PET-MAD's energies favour large dipoles more than r²SCAN's do, so it probably exaggerates differences between layers. The slab's free faces can set its gap. The melt's height is fixed by an assumed volume for each oxide, which the added thickness mostly repeats.", "note": "This is one small glass. Its step scatters from glass to glass by 0.6 to 1.2 V, depending on the layer, so only the mean of many is a prediction. A state's shares are as the DFT code divides it among the atoms, and another division would give other shares.", "zero_of_the_shifts": "The blank only adds HfO₂ to HfO₂, which should shift nothing, yet its vacuum step lies 0.26 ± 0.05 V from that of the stack with no layer, for an unknown cause. So the zero of these shifts is unsure by about that much, and those from the blank were mostly more negative than the measured ones.", "threshold_shift_of_all_cells_V": {"mean": -0.321, "standard_error": 0.074, "cells": 124, "mean_from_the_stack_with_no_layer": -0.041}, "r2SCAN": {"vacuum_step_hafnia_less_silica_eV": -1.689, "slab_gap_eV": 1.457, "highest_filled_state_shares": {"O": 0.93, "Si": 0.01, "Hf": 0.03, "U": 0.01, "Ca": 0.02}, "lowest_empty_state_shares": {"O": 0.08, "Si": 0.0, "Hf": 0.0, "U": 0.92, "Ca": 0.0}, "threshold_shift_V": -0.088, "largest_force_left_eV_per_angstrom": 0.096, "dopants": {"Ca": {"effective_coordination_number": 4.71, "oxygen_bond_angstrom": 2.335, "share_of_its_oxygens_on_Si": 0.53, "share_of_its_oxygens_on_Hf": 0.58}, "U": {"effective_coordination_number": 4.48, "oxygen_bond_angstrom": 2.011, "share_of_its_oxygens_on_Si": 0.1, "share_of_its_oxygens_on_Hf": 0.7}}, "Si_O_Si_bridges": 43, "oxygens_on_one_Si": 10, "O_O_bonds": 0}, "structure_from_the_learned_potentials": {"cell_angstrom": [10.5, 10.5, 30.0], "elements": "O O Si O Si Si Si O O O O Si O O O O O O O Si O Si O Si O Si Si O O Si O Si O O O O O Si O O Si O Si Si O O Si O O O O Si Si O O O Si O Si O O O O O O O O Si O Si Si O O O O O Hf O O Hf Hf Hf O O Hf O O O O O Hf O O Hf Hf Hf Hf O O O O O Hf O Hf O O O Hf O O O O O O O Hf Hf Hf Hf Hf O Hf Hf O O O O O O Hf O O Hf O O O Hf O O Hf O O O O U U U O O O O O O Ca O O O Ca Ca O O Ca O O U O O", "tags": "101011100100100101101010100100100100001110111010000001001110011101100010112121111111211222211212121111211221211222221111112121111111211112211111111111111111111111111111", "positions_angstrom": [[3.481, 1.07, 9.846], [4.858, 1.587, 7.586], [5.025, 6.902, 9.477], [4.294, 5.002, 6.664], [0.76, 3.72, 10.968], [2.785, 0.17, 11.046], [3.571, 4.851, 11.436], [9.667, 4.363, 6.069], [8.791, 8.791, 8.212], [0.848, 2.195, 10.473], [9.619, 6.216, 7.732], [8.195, 3.984, 6.69], [4.276, 5.97, 10.553], [8.882, 0.385, 5.118], [7.023, 5.058, 6.333], [10.123, 4.308, 10.017], [2.601, 3.229, 5.853], [1.196, 10.285, 10.801], [7.85, 2.9, 10.735], [2.325, 1.642, 5.954], [3.504, 4.868, 15.591], [7.65, 1.052, 5.963], [1.64, 2.068, 15.646], [9.894, 7.629, 8.468], [5.835, 8.143, 13.011], [5.708, 5.776, 6.921], [1.197, 8.036, 6.193], [10.22, 6.186, 12.12], [0.794, 8.129, 7.79], [0.125, 5.529, 6.638], [5.943, 7.957, 10.269], [8.999, 10.402, 8.218], [2.305, 1.253, 7.557], [4.304, 3.407, 11.389], [0.942, 1.291, 5.211], [7.701, 0.554, 7.515], [5.988, 5.991, 8.509], [3.509, 1.893, 8.464], [7.186, 9.973, 11.462], [8.011, 7.557, 11.947], [4.183, 2.186, 12.463], [0.524, 9.231, 5.34], [6.639, 8.484, 11.66], [4.364, 4.482, 14.26], [0.358, 3.691, 12.574], [8.339, 3.732, 8.286], [10.256, 5.069, 13.283], [3.242, 3.494, 8.473], [4.696, 9.592, 7.03], [5.389, 7.23, 6.26], [7.774, 2.646, 5.91], [4.857, 0.524, 6.328], [4.173, 8.086, 6.937], [8.055, 5.538, 10.418], [3.883, 7.493, 8.431], [3.593, 0.827, 5.345], [8.514, 4.072, 9.857], [3.632, 5.32, 13.009], [9.045, 6.645, 11.109], [1.544, 5.079, 7.298], [6.196, 0.616, 5.43], [9.617, 1.007, 12.112], [5.464, 1.262, 12.394], [9.933, 7.46, 10.044], [0.556, 6.672, 5.572], [9.328, 0.502, 9.665], [2.07, 4.635, 10.881], [10.387, 0.167, 5.698], [2.803, 8.039, 6.076], [2.924, 4.26, 7.068], [10.474, 0.84, 10.758], [10.269, 0.291, 7.308], [10.271, 2.47, 19.764], [8.557, 1.035, 22.038], [6.166, 4.534, 23.059], [2.738, 7.601, 15.534], [1.891, 6.281, 24.036], [5.134, 6.279, 21.429], [10.288, 10.023, 19.899], [1.678, 6.22, 20.206], [3.517, 9.106, 16.813], [0.453, 2.492, 16.976], [5.934, 4.772, 14.284], [8.573, 8.117, 22.11], [9.576, 1.032, 23.813], [1.948, 3.05, 18.237], [2.678, 2.851, 22.18], [6.164, 1.034, 23.066], [8.362, 2.782, 24.16], [3.221, 8.032, 23.997], [7.054, 6.286, 22.44], [0.802, 5.542, 14.409], [8.445, 4.261, 18.342], [1.891, 9.778, 24.039], [4.139, 8.061, 22.154], [7.055, 2.783, 22.441], [1.853, 2.923, 20.117], [8.36, 6.276, 24.156], [3.254, 7.88, 20.221], [7.487, 1.952, 13.854], [2.618, 0.998, 20.411], [10.147, 6.193, 19.268], [9.578, 4.532, 23.801], [0.101, 10.065, 14.758], [7.779, 3.612, 15.022], [3.217, 1.03, 23.987], [0.14, 2.774, 23.097], [8.735, 8.089, 15.228], [7.055, 9.784, 22.444], [8.561, 4.434, 22.132], [2.636, 6.307, 22.176], [8.36, 9.778, 24.166], [0.139, 6.28, 23.1], [0.138, 9.778, 23.109], [6.164, 8.034, 23.068], [0.851, 4.527, 24.873], [4.139, 4.518, 22.144], [4.06, 1.04, 22.108], [7.512, 1.358, 11.975], [9.244, 4.476, 20.218], [9.219, 6.034, 17.334], [2.045, 9.485, 18.11], [9.576, 8.032, 23.809], [9.219, 8.004, 20.167], [3.219, 4.534, 23.985], [4.866, 10.263, 17.896], [10.096, 0.469, 17.277], [2.638, 9.67, 22.156], [5.965, 8.021, 19.607], [7.651, 2.903, 20.451], [4.573, 6.528, 19.076], [5.089, 9.824, 21.594], [0.851, 1.032, 24.882], [8.882, 0.984, 19.995], [8.532, 8.066, 18.13], [0.695, 7.922, 20.73], [0.708, 4.545, 20.83], [1.89, 2.779, 24.034], [0.85, 8.026, 24.881], [7.74, 9.687, 20.374], [1.805, 9.618, 20.056], [9.466, 2.801, 15.61], [7.911, 5.48, 16.041], [5.095, 2.764, 21.608], [4.961, 2.327, 18.844], [9.597, 9.407, 16.226], [1.819, 5.951, 16.217], [6.532, 9.252, 18.221], [4.874, 7.697, 17.405], [2.788, 1.323, 12.305], [2.577, 6.286, 18.273], [8.713, 4.832, 13.627], [4.144, 2.863, 13.969], [0.312, 4.715, 16.961], [0.578, 1.622, 13.834], [6.446, 2.791, 16.361], [3.254, 4.709, 20.253], [0.266, 7.257, 16.688], [7.241, 6.676, 14.108], [3.714, 8.489, 13.451], [7.196, 9.909, 16.528], [7.526, 1.118, 18.547], [5.601, 1.055, 15.053], [5.748, 5.034, 18.612], [4.035, 9.981, 15.166], [6.542, 3.112, 18.438], [3.526, 9.372, 11.492], [8.013, 6.256, 20.587]]}, "structure_after_r2SCAN": {"cell_angstrom": [10.5, 10.5, 30.0], "elements": "O O Si O Si Si Si O O O O Si O O O O O O O Si O Si O Si O Si Si O O Si O Si O O O O O Si O O Si O Si Si O O Si O O O O Si Si O O O Si O Si O O O O O O O O Si O Si Si O O O O O Hf O O Hf Hf Hf O O Hf O O O O O Hf O O Hf Hf Hf Hf O O O O O Hf O Hf O O O Hf O O O O O O O Hf Hf Hf Hf Hf O Hf Hf O O O O O O Hf O O Hf O O O Hf O O Hf O O O O U U U O O O O O O Ca O O O Ca Ca O O Ca O O U O O", "tags": "101011100100100101101010100100100100001110111010000001001110011101100010112121111111211222211212121111211221211222221111112121111111211112211111111111111111111111111111", "positions_angstrom": [[3.488, 1.076, 9.855], [4.858, 1.587, 7.586], [5.03, 6.907, 9.473], [4.294, 5.002, 6.664], [0.77, 3.724, 10.987], [2.81, 0.181, 11.064], [3.603, 4.856, 11.45], [9.667, 4.363, 6.069], [8.791, 8.791, 8.212], [0.854, 2.194, 10.512], [9.619, 6.216, 7.732], [8.195, 3.984, 6.69], [4.285, 5.964, 10.544], [8.882, 0.385, 5.118], [7.023, 5.058, 6.333], [10.14, 4.306, 10.03], [2.601, 3.229, 5.853], [1.222, 10.291, 10.824], [7.884, 2.896, 10.754], [2.325, 1.642, 5.954], [3.53, 4.909, 15.602], [7.65, 1.052, 5.963], [1.715, 2.015, 15.652], [9.894, 7.629, 8.468], [5.861, 8.152, 13.042], [5.708, 5.776, 6.921], [1.197, 8.036, 6.193], [10.221, 6.206, 12.144], [0.794, 8.129, 7.79], [0.125, 5.529, 6.638], [5.93, 7.967, 10.289], [8.999, 10.402, 8.218], [2.305, 1.253, 7.557], [4.344, 3.414, 11.414], [0.942, 1.291, 5.211], [7.701, 0.554, 7.515], [5.988, 5.991, 8.509], [3.509, 1.893, 8.464], [7.191, 9.986, 11.485], [8.014, 7.566, 11.946], [4.215, 2.201, 12.491], [0.524, 9.231, 5.34], [6.642, 8.49, 11.671], [4.395, 4.504, 14.279], [0.365, 3.707, 12.597], [8.339, 3.732, 8.286], [10.277, 5.091, 13.305], [3.242, 3.494, 8.473], [4.696, 9.592, 7.03], [5.389, 7.23, 6.26], [7.774, 2.646, 5.91], [4.857, 0.524, 6.328], [4.173, 8.086, 6.937], [8.072, 5.534, 10.433], [3.883, 7.493, 8.431], [3.593, 0.827, 5.345], [8.528, 4.072, 9.856], [3.691, 5.344, 13.02], [9.053, 6.654, 11.112], [1.544, 5.079, 7.298], [6.196, 0.616, 5.43], [9.643, 0.992, 12.137], [5.501, 1.281, 12.467], [9.944, 7.462, 10.048], [0.556, 6.672, 5.572], [9.346, 0.495, 9.672], [2.095, 4.621, 10.927], [10.387, 0.167, 5.698], [2.803, 8.039, 6.076], [2.924, 4.26, 7.068], [10.487, 0.83, 10.768], [10.269, 0.291, 7.308], [10.366, 2.378, 19.906], [8.64, 0.936, 22.115], [6.254, 4.448, 23.142], [2.76, 7.586, 15.631], [1.979, 6.194, 24.119], [5.228, 6.184, 21.511], [10.379, 9.933, 19.952], [1.763, 6.148, 20.293], [3.635, 9.039, 16.932], [0.536, 2.419, 16.983], [5.971, 4.763, 14.349], [8.659, 8.04, 22.189], [9.664, 0.946, 23.896], [1.978, 2.973, 18.304], [2.775, 2.772, 22.255], [6.252, 0.947, 23.149], [8.45, 2.695, 24.243], [3.309, 7.946, 24.08], [7.142, 6.2, 22.524], [0.824, 5.552, 14.444], [8.555, 4.167, 18.415], [1.98, 9.691, 24.122], [4.228, 7.973, 22.246], [7.143, 2.697, 22.524], [1.946, 2.838, 20.183], [8.448, 6.19, 24.239], [3.335, 7.787, 20.306], [7.55, 1.964, 13.883], [2.706, 0.916, 20.49], [10.244, 6.116, 19.362], [9.666, 4.446, 23.884], [0.158, 10.073, 14.777], [7.844, 3.599, 15.066], [3.305, 0.944, 24.07], [0.228, 2.688, 23.18], [8.811, 8.158, 15.108], [7.143, 9.698, 22.527], [8.65, 4.337, 22.212], [2.738, 6.216, 22.263], [8.448, 9.692, 24.25], [0.227, 6.193, 23.183], [0.226, 9.692, 23.192], [6.252, 7.948, 23.151], [0.94, 4.441, 24.956], [4.226, 4.436, 22.233], [4.152, 0.955, 22.199], [7.555, 1.364, 11.997], [9.358, 4.38, 20.319], [9.245, 5.965, 17.454], [2.16, 9.42, 18.213], [9.665, 7.946, 23.892], [9.326, 7.916, 20.271], [3.307, 4.448, 24.068], [4.965, 10.139, 18.099], [10.17, 0.432, 17.281], [2.738, 9.59, 22.238], [6.034, 7.892, 19.724], [7.742, 2.81, 20.517], [4.646, 6.41, 19.174], [5.186, 9.74, 21.678], [0.939, 0.946, 24.966], [8.976, 0.894, 20.077], [8.554, 7.941, 18.214], [0.783, 7.843, 20.85], [0.812, 4.467, 20.925], [1.978, 2.693, 24.117], [0.938, 7.94, 24.964], [7.824, 9.592, 20.428], [1.895, 9.538, 20.152], [9.539, 2.822, 15.662], [7.991, 5.491, 16.096], [5.192, 2.679, 21.68], [5.056, 2.277, 18.864], [9.627, 9.393, 16.213], [1.83, 5.952, 16.279], [6.63, 9.13, 18.346], [5.021, 7.625, 17.477], [2.82, 1.343, 12.323], [2.645, 6.244, 18.324], [8.738, 4.841, 13.67], [4.144, 2.892, 13.99], [0.412, 4.695, 17.008], [0.678, 1.616, 13.808], [6.546, 2.744, 16.42], [3.355, 4.66, 20.304], [0.239, 7.245, 16.74], [7.271, 6.676, 14.132], [3.746, 8.499, 13.502], [7.329, 9.784, 16.625], [7.616, 1.036, 18.616], [5.636, 1.072, 15.054], [5.825, 4.939, 18.7], [4.137, 9.931, 15.297], [6.66, 3.024, 18.505], [3.548, 9.396, 11.557], [8.116, 6.166, 20.678]]}, "run_times": ["melt and quench of 2 cells with the learned potential PET-MAD, 64 runs (168 atoms): 3,967 to 7,503 s each on 4 vCPUs (AMD EPYC).", "r²SCAN relaxation, 128 runs (168 atoms): 435 to 2,648 s each on 16 vCPUs (AMD EPYC, Intel Xeon).", "HSE06 single point, 4 runs (168 atoms): 721 to 2,052 s each on 16 vCPUs (AMD EPYC, Intel Xeon)."]}